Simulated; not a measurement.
{"material": "ZrO2 with La on 18.8% of the cation sites and compensating vacancies on 4.69% of the O sites, stress-free", "series": ["Fluorite oxides with 6 La on cation sites and 3 anion vacancies, in a cell of 32 formula units, stress-free: the host changes", "ZrO2 with 6 X on cation sites and 3 anion vacancies, in a cell of 32 formula units, stress-free: the element X changes", "ZrO2 with 2n La on cation sites and n anion vacancies, in a cell of 32 formula units, stress-free: the number n changes"], "method": "Plane-wave PAW DFT in our DFT code, with static nuclei, in a neutral periodic cell of 32 formula units, Zr26La6O61. Structures were searched with the learned potential PET-MAD, which also proposed the steps, and relaxed on r²SCAN+rVV10's forces at the k-point (¼, ¼, ¼). Values in r²SCAN, PBEsol and LDA are each relaxed again in that functional, on its own lattice, and HSE06's are single points on the r²SCAN+rVV10 structures. Energies, gaps and charges are taken on four k-points that include Γ, after a search for lower electronic states, which also tries spin in the main method, and in the others if the gap is narrow. A gap is between the last filled and the first empty level there, a defect's included. The smooth cutoff is centred at 570 eV, or 510 eV in HSE06. The cell's edges are free and its angles held, but for the monoclinic phase's own. The polar phase's long axis is a, its polar and spacer layers alternate along b, and its polar axis is c. Space groups are those of the pure oxides. Each phase was tested for a plateau by relaxing its atoms further, towards 0.001 eV/Å, and then its cell if they moved, and any fall of over 0.5 meV per formula unit was kept. The cations are in one fixed quasi-random arrangement. Coordinations are Hoppe's effective ones, with their weighted bond lengths. PET-MAD tried each compensating vacancy or guest anion on each site in turn, separately in each stress-free phase. With several such vacancies that reaches only a few of their arrangements, so a phase's lowest one may lie several to tens of meV per formula unit under the one that is given. The search for the tetragonal phase leans against forms in which Hf and Zr lose their eighth bond, and of two searches for a sevenfold phase, one that keeps it whole is preferred to one that half collapses. Two cells' levels are lined up by the mean electrostatic potential at their O atoms. There is no vibrational, surface or interface energy.", "known_errors": ["The checks against measurements give mean differences, for r²SCAN+rVV10 unless another method is named. Our marks were set beforehand. A value's is in brackets, and changes between compositions or stresses have to be within 50% of their size, with 80% going the right way.", "The polar phase's lattice constants, against measured ones of HfO2 with Ce, Y or Zr and of ZrO2: 0.6% off on 16 values (mark 1%). This met our marks.", "The HSE06 gap, against a film of Hf0.5Zr0.5O2: 6% too high on 1 value (mark 10%). This met our marks.", "The tetragonal phase's energy over the monoclinic's at 0 K, against the heats of that change in hot HfO2 and ZrO2: 28% too high on 2 values (mark 30%); the change is 98% off. This missed our marks.", "Whether the dopants with which one lab found a high remanent polarisation (Y, La, Sr, Ba, Nd, Sm and Er) favour polar over monoclinic HfO2, at 6.25%, more than those with a low one (Al, Ga, In, Mg, Co and Ni): 42 of 42 pairs go the right way. This met our marks. The order within either group wasn't tested.", "Which way HfO2's phases move with more Y, Sr, Ba, Mg or Ce, against experiment: 5 of 6 go the right way. This met our marks. The wrong one is Mg's.", "Other dopants weren't checked, nor the effects of vacancies or strain.", "VASP's r²SCAN+rVV10 differs by 6% on 23 energies (of 36 meV per formula unit on average).", "In undoped crystals, on 33 energies (of 47 meV per formula unit on average), the differences from the RPA are 6% for r²SCAN+rVV10, 33% for r²SCAN, 13% for PBEsol, 35% for LDA and 50% for HSE06.", "A doped cell's stress-free phases are searched twice, the second time harder. So a lower form may remain.", "Another quasi-random arrangement of the dopants changed 84 energies between phases by 24% on average, and 28 meV per formula unit at most."], "doubts": ["Some of these results are doubtful; see the notes after them."], "energy_over_the_monoclinic_phase_meV_per_formula_unit": {"antipolar orthorhombic (Pbca)": {"r²SCAN+rVV10": -24.2, "r²SCAN": -7.3, "PBEsol": -9.2, "HSE06": 6.5, "methods_agree_on_the_sign": "no among these, but there is no value in LDA"}, "tetragonal (P4₂/nmc)": {"r²SCAN+rVV10": -106.8, "r²SCAN": -87.4, "PBEsol": -88.0, "LDA": -117.5, "HSE06": -77.0, "methods_agree_on_the_sign": "yes"}}, "lowest_of_these": {"r²SCAN+rVV10": "tetragonal", "r²SCAN": "tetragonal", "PBEsol": "tetragonal", "LDA": "tetragonal", "HSE06": "tetragonal"}, "r²SCAN+rVV10_over_the_polar_phase_in_two_other_quasi_random_arrangements_searched_once_meV_per_formula_unit": ["no polar phase was found", {"antipolar": -42.6, "tetragonal": -109.4}], "phases": {"polar orthorhombic (Pca2₁)": {"search": "PET-MAD relaxed 515 starts, of which 111 kept this phase, and r²SCAN+rVV10 refined 4.", "not_found": "In r²SCAN+rVV10 it distorted past our own limits for counting it as that phase, or changed its variant. It ended 0.39 Å rms from the pure polar phase, with 9 atoms over 0.7 Å from its sites, and 48% of the way to the tetragonal phase. That end lies at -50.1 meV per formula unit from the monoclinic phase."}, "monoclinic (P2₁/c)": {"search": "PET-MAD relaxed 435 starts, of which 173 kept this phase, and r²SCAN+rVV10 refined 18.", "r²SCAN+rVV10": {"a_b_c_A": [5.369, 5.235, 5.3], "angles_deg": [90.0, 90.0, 97.2], "volume_per_cation_site_A3": 36.96, "by_element": {"La": {"coordination": 6.6, "bond_A": 2.404, "bader_charge_e": 2.14}, "Zr": {"coordination": 6.3, "bond_A": 2.135, "bader_charge_e": 2.66}, "O": {"coordination": 3.2, "bond_A": 2.158, "bader_charge_e": -1.35}}}, "r²SCAN": {"a_b_c_A": [5.396, 5.26, 5.31], "angles_deg": [90.0, 90.0, 97.5]}, "PBEsol": {"a_b_c_A": [5.361, 5.236, 5.285], "angles_deg": [90.0, 90.0, 97.7]}, "LDA": {"a_b_c_A": [5.307, 5.191, 5.247], "angles_deg": [90.0, 90.0, 97.5]}, "gap_eV": {"r²SCAN+rVV10": 4.16, "r²SCAN": 4.18, "PBEsol": 3.7, "LDA": 3.67, "HSE06": 5.28}, "lowest_sites_found": [{"what": "anion vacancy", "bonded_sites": ["La", "Zr", "Zr"], "nearest_dopant_A": 2.1, "nearest_vacancy_A": 2.9}, {"what": "anion vacancy", "bonded_sites": ["La", "Zr", "Zr"], "nearest_dopant_A": 2.2, "nearest_vacancy_A": 2.9}, {"what": "anion vacancy", "bonded_sites": ["La", "Zr", "Zr"], "nearest_dopant_A": 2.2, "nearest_vacancy_A": 6.4}]}, "antipolar orthorhombic (Pbca)": {"search": "PET-MAD relaxed 491 starts, of which 204 kept this phase, and r²SCAN+rVV10 refined 5.", "r²SCAN+rVV10": {"a_b_c_A": [5.304, 5.173, 5.199], "volume_per_cation_site_A3": 35.67, "by_element": {"La": {"coordination": 7.1, "bond_A": 2.44, "bader_charge_e": 2.15}, "Zr": {"coordination": 6.4, "bond_A": 2.143, "bader_charge_e": 2.67}, "O": {"coordination": 3.2, "bond_A": 2.164, "bader_charge_e": -1.35}}}, "r²SCAN": {"a_b_c_A": [5.321, 5.186, 5.216]}, "PBEsol": {"a_b_c_A": [5.281, 5.167, 5.183]}, "gap_eV": {"r²SCAN+rVV10": 3.96, "r²SCAN": 3.99, "PBEsol": 3.47, "HSE06": 5.07}, "lowest_sites_found": [{"what": "anion vacancy", "bonded_sites": ["La", "La", "Zr"], "nearest_dopant_A": 2.1, "nearest_vacancy_A": 5.4}, {"what": "anion vacancy", "bonded_sites": ["Zr", "Zr", "Zr"], "nearest_dopant_A": 3.6, "nearest_vacancy_A": 4.7}, {"what": "anion vacancy", "bonded_sites": ["Zr", "Zr", "Zr"], "nearest_dopant_A": 3.8, "nearest_vacancy_A": 4.7}]}, "tetragonal (P4₂/nmc)": {"search": "PET-MAD relaxed 371 starts, of which 195 kept this phase, and r²SCAN+rVV10 refined 17.", "r²SCAN+rVV10": {"a_b_c_A": [5.232, 5.199, 5.209], "volume_per_cation_site_A3": 35.42, "by_element": {"La": {"coordination": 7.4, "bond_A": 2.447, "bader_charge_e": 2.16}, "Zr": {"coordination": 6.5, "bond_A": 2.15, "bader_charge_e": 2.68}, "O": {"coordination": 3.3, "bond_A": 2.177, "bader_charge_e": -1.35}}, "rms_shift_from_the_pure_phase_A": 0.4, "share_of_Hf_and_Zr_with_eight_bonds_of_those_that_vacancies_allow": 0.31}, "r²SCAN": {"a_b_c_A": [5.249, 5.212, 5.223]}, "PBEsol": {"a_b_c_A": [5.213, 5.183, 5.193]}, "LDA": {"a_b_c_A": [5.167, 5.143, 5.152]}, "gap_eV": {"r²SCAN+rVV10": 4.04, "r²SCAN": 4.08, "PBEsol": 3.57, "LDA": 3.52, "HSE06": 5.18}, "note": "It's nearer to the cubic phase than to the tetragonal one, and that shift is from the cubic one.", "lowest_sites_found": [{"what": "anion vacancy", "bonded_sites": ["La", "Zr", "Zr", "Zr"], "nearest_dopant_A": 2.3, "nearest_vacancy_A": 3.7}, {"what": "anion vacancy", "bonded_sites": ["Zr", "Zr", "Zr", "Zr"], "nearest_dopant_A": 4.3, "nearest_vacancy_A": 5.8}, {"what": "anion vacancy", "bonded_sites": ["La", "Zr", "Zr", "Zr"], "nearest_dopant_A": 2.3, "nearest_vacancy_A": 3.7}]}, "non-polar orthorhombic (Pbcn)": {"search": "PET-MAD relaxed 507 starts, of which 0 kept this phase, and r²SCAN+rVV10 refined 2.", "not_found": "In r²SCAN+rVV10 it relaxed to a structure nearer to the cubic phase. It ended 0.37 Å rms from the pure cubic phase, with 5 atoms over 0.7 Å from its sites, and 19% of the way to the antipolar phase. That end lies at -80.8 meV per formula unit from the monoclinic phase."}}, "r²SCAN+rVV10_structure_of_the_polar_start's_end": {"cell_A": [[10.568, 0.0, 0.0], [0.0, 10.375, 0.0], [0.0, 0.0, 10.435]], "fractional_positions": {"La": "0.0082 0.0197 0.0157; 0.2417 0.4931 0.2505; 0.5124 0.2397 0.2497; 0.5019 0.4895 0.5222; 0.4992 0.7443 0.7654; 0.7613 0.4910 0.2597", "Zr": "0.0186 0.0009 0.4962; 0.0091 0.2545 0.2743; 0.9924 0.2396 0.7354; 0.0110 0.5286 0.9978; 0.0180 0.5113 0.5064; 0.9984 0.7463 0.2537; 0.0001 0.7383 0.7389; 0.2491 0.0061 0.2555; 0.2341 0.0092 0.7493; 0.2734 0.2389 0.9944; 0.2686 0.2351 0.4952; 0.2538 0.4873 0.7757; 0.2709 0.7541 0.0140; 0.2677 0.7428 0.5071; 0.5317 0.0024 0.0112; 0.5137 0.0023 0.5037; 0.4854 0.2341 0.7488; 0.4939 0.5038 0.0153; 0.4961 0.7359 0.2685; 0.7515 0.9798 0.2744; 0.7411 0.0094 0.7397; 0.7574 0.2394 0.9959; 0.7688 0.2340 0.4963; 0.7571 0.5043 0.7609; 0.7421 0.7396 0.0243; 0.7631 0.7323 0.5086", "O": "0.1572 0.1630 0.1422; 0.1235 0.1288 0.3808; 0.1325 0.1438 0.6248; 0.1222 0.1602 0.8713; 0.0233 0.4226 0.1731; 0.1350 0.3730 0.4219; 0.0879 0.4068 0.6852; 0.1623 0.4047 0.9502; 0.1253 0.6595 0.1127; 0.1157 0.6402 0.3751; 0.1177 0.6559 0.6095; 0.1194 0.6307 0.8593; 0.0884 0.9109 0.1931; 0.1760 0.8994 0.4322; 0.0660 0.9150 0.6788; 0.1737 0.8962 0.9148; 0.3917 0.0936 0.1165; 0.3717 0.1008 0.3813; 0.3851 0.1088 0.6229; 0.3683 0.1118 0.8696; 0.3784 0.3534 0.3864; 0.3429 0.3476 0.6448; 0.3991 0.3661 0.8783; 0.3944 0.6207 0.1364; 0.3684 0.6232 0.3874; 0.3556 0.6068 0.6491; 0.3600 0.6101 0.9030; 0.3299 0.8434 0.1874; 0.4296 0.8480 0.4288; 0.3189 0.8597 0.6678; 0.4308 0.8535 0.9487; 0.6713 0.1065 0.1258; 0.6345 0.1064 0.3873; 0.6383 0.1534 0.6306; 0.6136 0.1438 0.8848; 0.3756 0.3644 0.1154; 0.6480 0.3567 0.4060; 0.6033 0.3929 0.7270; 0.6377 0.3707 0.0808; 0.6244 0.6292 0.1349; 0.6276 0.6331 0.3841; 0.6547 0.6311 0.6371; 0.6347 0.5970 0.8981; 0.5985 0.8779 0.1624; 0.6694 0.8762 0.4152; 0.5860 0.9201 0.6637; 0.6913 0.8942 0.9056; 0.8971 0.2004 0.1203; 0.8788 0.1157 0.3646; 0.8867 0.1043 0.6158; 0.8631 0.1275 0.8616; 0.8980 0.3613 0.4028; 0.8416 0.3465 0.6526; 0.8647 0.4021 0.9134; 0.8827 0.6332 0.1297; 0.8822 0.6230 0.3963; 0.8913 0.5997 0.6422; 0.8784 0.6727 0.8886; 0.8508 0.8752 0.1354; 0.9108 0.8676 0.3955; 0.8312 0.8484 0.6649"}}, "notes_on_the_results": {"doubts": ["In LDA, the antipolar phase distorted past our own limits for counting it as that phase. It ended 0.47 Å rms from the pure antipolar phase, with 12 atoms over 0.7 Å from its sites, and 39% of the way to another variant of it.", "The cell that is listed as tetragonal is so only on average. It has distorted with the cell's own period, and only 31% of the Hf and Zr that could have eight bonds keep them. An undistorted tetragonal phase would lie higher."]}, "run_times": ["one phase's search with PET-MAD, and its r²SCAN+rVV10 relaxations in our DFT code, 11 runs (93 atoms): 2,226 to 4,539 s each on 4 vCPUs (AMD EPYC).", "one phase's search with PET-MAD, and its r²SCAN+rVV10 relaxations in our DFT code, 9 runs (93 atoms): 1,931 to 5,779 s each on 8 vCPUs (AMD EPYC).", "tighter r²SCAN+rVV10 relaxations of the phases in our DFT code, 9 runs (93 atoms): 58 to 313 s each on 8 vCPUs (AMD EPYC, Intel Xeon).", "r²SCAN+rVV10 single points in our DFT code, with a search for lower electronic states and Bader charges (93 atoms): 1,023 s on 16 vCPUs (Intel Xeon).", "the phases, bands and saddle relaxed again in r²SCAN, in our DFT code, with steps from PET-MAD (93 atoms): 182 s on 8 vCPUs (AMD EPYC).", "tighter r²SCAN relaxations of the phases in our DFT code (93 atoms): 330 s on 8 vCPUs (Intel Xeon).", "r²SCAN single points in our DFT code, with a search for lower electronic states (93 atoms): 90 s on 16 vCPUs (AMD EPYC).", "the phases, bands and saddle relaxed again in PBEsol, in our DFT code, with steps from PET-MAD (93 atoms): 106 s on 8 vCPUs (AMD EPYC).", "tighter PBEsol relaxations of the phases in our DFT code (93 atoms): 108 s on 8 vCPUs (AMD EPYC).", "PBEsol single points in our DFT code, with a search for lower electronic states (93 atoms): 25 s on 16 vCPUs (AMD EPYC).", "the phases, bands and saddle relaxed again in LDA, in our DFT code, with steps from PET-MAD (93 atoms): 143 s on 8 vCPUs (AMD EPYC).", "tighter LDA relaxations of the phases in our DFT code (93 atoms): 177 s on 8 vCPUs (Intel Xeon).", "LDA single points in our DFT code, with a search for lower electronic states (93 atoms): 17 s on 16 vCPUs (AMD EPYC).", "HSE06 single points in our DFT code, with a search for lower electronic states (93 atoms): 25 s on one H200.", "r²SCAN+rVV10 single points in our DFT code, with a search for lower electronic states (93 atoms): 62 s on 16 vCPUs (AMD EPYC)."]}